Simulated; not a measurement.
{"formula": "Cu2HgSiTeS3", "space_group": "Cm", "property": "point defect", "of": {"defect": "Li on Hg's site"}, "method": {"name": "r²SCAN supercell at one k-point, searched from several starting structures in PBEsol, corrected for its size, and set against HSE06's band edges", "program": "VASP 6.6.1, with our DFT code for the band edges and the permittivity, and pydefect 0.10.1 for the correction", "known_error": "Twenty-four acceptors' levels were 0.26 eV from measured ones on average, and mostly too deep; formation energies were 0.5 eV off for Schottky and Frenkel pairs, nearly all in halides, and a like calculation of neutral oxygen vacancies was 0.8 eV off."}, "notes": ["Charges from +1 to −1 were calculated, in a supercell of 48 atoms whose images lie 10.3 Å apart. There, at one mean-value k-point, away from Γ, VASP relaxed eight defect structures with PBEsol, and then, with r²SCAN, the best at each charge that the defect held. A relaxation stops, often at its first step in the second functional, once it is predicted to gain under 4 meV more in the first or 8 meV in the second, and that gain is counted. One that runs out of steps may have up to 50 meV left. The size correction (after Kumagai and Oba) uses a static permittivity of 12 to 21 by axis.", "Only the nearest neighbours are listed, so longer bonds may be left out.", "The remaining notes are on the crystal's structure and ground state.", "r²SCAN puts Cu's and Ag's filled d levels too high, so such a compound's gap is typically 0.6 to 1.1 eV too narrow, and can close."], "caution": "Some of these results are doubtful; see the notes after them.", "structure": {"cell": {"a": 8.026, "b": 7.975, "c": 6.559, "beta": 125.86}, "sites": [["Cu", "4b", 0, 0.2242, 0], ["Hg", "2a", 0.4974, 0, 0.4831], ["Si", "2a", 0.9566, 0, 0.454], ["Te", "2a", 0.341, 0, 0.7563], ["S", "2a", 0.8876, 0, 0.7272], ["S", "4b", 0.348, 0.2834, 0.2122]], "relaxed_in": "r²SCAN", "starting_structure": "a calculated one from the Open Quantum Materials Database"}, "values": {"host_band_gap_eV": 1.21, "stable_charges": [0, -1], "further_charges_may_be_stable": true, "transition_levels": [{"charges": "0/-1", "above_valence_band_eV": null, "below_conduction_band_eV": null}], "formation_energy_with_fermi_level_at_valence_band_top_eV": {"0": null, "-1": 0.29}, "formation_energy_with_fermi_level_in_mid_gap_eV": -0.32, "growth_for_these_energies": {"favours_the_defect": "most", "chemical_potentials_from_elements_at_0_K_eV": {"Li": -1.99, "Hg": -0.22}, "in_equilibrium_with": ["the phases into which the crystal would decompose, in its place", "solid Cu₄Si from our own calculations", "solid HgTe from the Materials Project", "solid SiS₂ from the Materials Project", "solid Cu₅Si₂S₇ (structure by analogy)", "solid Cu₃SiTe₄ from Alexandria", "solid Li₂SiS₃ from the Materials Project"]}}, "ground_state": {"method": "r²SCAN", "program": "our DFT code", "energy_above_hull_meV_per_atom": 91, "magnetic_order": "none"}, "notes_on_the_results": {"notes": ["Aligned by the mean electrostatic potential, HSE06's valence-band top lies 0.58 eV below r²SCAN's, and its conduction-band bottom 0.11 eV above r²SCAN's, whose gap is 0.52 eV with the supercell's settings. These values leave out spin–orbit coupling, which hardly changes the ground state's gap. Unless it is said below, a deep level stays put while those edges move, so its depth changes by that edge's shift.", "The level (0/−1) isn't settled: at a charge of 0, the search for a trapped hole found only one that has at most a quarter of its orbital on any one atom, and whose depth this method can't give. It isn't known whether the defect can turn positive.", "At a charge of −1, it has 3 S at 2.47 to 2.55 Å and 1 Te at 2.75 Å, where Hg had 3 S at 2.55 to 2.68 Å and 1 Te at 2.72 Å, and lies 0.4 Å off the site.", "These energies put the crystal 91 meV per atom above its competing phases of other formulas, so it is taken as level with them, which narrows the chemical potentials' range or fixes them.", "These further numbers aren't settled. A state at a charge of 0 isn't counted, since a carrier might trap itself more deeply. If it is counted, then by r²SCAN's own states, at 0 and −1, (0/−1) lies 0.01 eV above the valence-band top. A carrier in a wide orbital is counted from its band edge there, and moves with it from r²SCAN to HSE06. The energy of a hole in a wide orbital depends on the cell. At its one k-point, the perfect crystal's highest filled level lies 0.14 eV below the valence-band top. At a charge of 0 the search for a trapped hole found one that is bound by 0.26 eV, but only 19% of it lies on its leading atom. The distortion that traps the hole costs 0.13 eV, so that its light would peak at 0.83 eV.", "These numbers aren't settled, and are only for information. With the Fermi level at the valence-band top, the formation energy came out at 0.24 eV or less at a charge of 0. A bound isn't a run's energy, but that of the next charge with a weakly bound carrier added.", "With the Fermi level less than 0.92 eV below the conduction-band bottom its energy is below zero, so it would form until it had pushed the Fermi level back. No growth is in equilibrium with so unstable a crystal. Its own atoms' chemical potentials are on average 0.09 eV higher than those that are used, and one element's may be many times that, which would shift the formation energies, but not the levels."]}, "run_times": {"this_property": ["Our DFT code, r²SCAN single point (8 atoms, 60 k-points): 6 s on 4 vCPUs (AMD EPYC 9R45).", "Our DFT code, HSE06 single point with band energies (8 atoms, 80 k-points, bands at 2 k-points): 82 s on 16 vCPUs (Intel Xeon).", "Our DFT code, r²SCAN single point with band energies (8 atoms, 5×5×5 k-mesh, bands at 4 k-points): 12 s on 4 vCPUs (Intel Xeon).", "Our DFT code, r²SCAN DFPT Γ-point phonons, permittivity and Born charges with their ground state (8 atoms, 245 k-points, further k-points of its own for the field's response): 90 s on 16 vCPUs (AMD EPYC).", "pydefect, finite-size charge corrections, 11 runs: 2 to 3 s each on 4 vCPUs, summing to 26 s.", "Its runs, timed or not, include those on the perfect crystal, and any on an element, but not those behind its hull of competing phases."]}}